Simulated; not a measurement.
{"formula": "GeP2S6", "space_group": "R3", "property": "phonon spectrum", "method": {"name": "harmonic phonons by finite displacements in r²SCAN+rVV10", "program": "The DFT code for the forces and phonopy 4.13 for the interpolation, with our own scripts for the force constants and sums", "known_error": "In our tests of r²SCAN on insulators without moments, the highest optical frequency at Γ, without any longitudinal shift, was typically 1.3% from the measured one (91 crystals) and the entropy at 298 K 1.2% (62), with nine in ten within about 6 and 4%, but one soft polar mode was 30% too low."}, "notes": ["The force constants are from frozen waves at 4 distinct wavevectors, on a superlattice that is at least 11 Å across.", "The LO–TO splitting is from Born charges and ε∞ found by perturbation theory with r²SCAN.", "The optical frequencies at Γ are without the shift of the longitudinal modes.", "The sums over the modes are given whether or not the crystal survives to each temperature, and leave out anharmonicity and thermal expansion.", "An instability between the calculated wavevectors could be missed, as could a weak one to a uniform strain.", "The Debye temperature is that of a Debye spectrum with the same mean frequency, and can lie far from the usual one, which rests on the sound waves.", "Wavevectors q are in the reciprocal axes of the conventional cell.", "The remaining notes are on the crystal's structure and ground state.", "The gap in r²SCAN+rVV10 is typically 20 to 30% too narrow, by our tests."], "caution": "Some of these results are doubtful; see the notes after them.", "values": {"has_imaginary_modes": false, "highest_frequency_cm-1": 591, "optical_frequencies_at_gamma_cm-1": [98, 98, 136, 138, 138, 160, 170, 179, 179, 211, 211, 263, 272, 272, 278, 278, 328, 381, 451, 551, 556, 556, 560, 560], "highest_longitudinal_frequency_at_gamma_cm-1": 587, "frequencies_at_zone_boundary_cm-1": {"q = (0, 0, 3/2)": [28, 28, 61, 92, 92, 135, 139, 139, 160, 167, 174, 174, 214, 214, 260, 272, 272, 278, 278, 338, 383, 454, 552, 555, 555, 561, 561], "q = (1/2, 0, 1/2)": [65, 74, 98, 120, 128, 131, 142, 154, 164, 167, 168, 175, 220, 234, 262, 264, 270, 279, 281, 302, 375, 447, 550, 560, 562, 578, 591], "q = (0, 1/2, 1)": [67, 76, 98, 120, 128, 130, 146, 152, 161, 162, 171, 173, 218, 238, 262, 263, 268, 279, 282, 303, 375, 446, 550, 560, 563, 578, 588]}, "dispersion_cm-1": {"(ζ, 0, 0)": {"ζ = 0": [0, 0, 0, 98, 98, 136, 138, 158, 160, 170, 179, 192, 211, 212, 263, 272, 275, 278, 291, 328, 381, 451, 551, 556, 557, 560, 587], "ζ = 3/4*": [50, 61, 91, 108, 118, 123, 135, 148, 163, 164, 176, 181, 217, 223, 260, 270, 272, 276, 280, 321, 378, 449, 551, 558, 560, 570, 580], "ζ = 3/2": [67, 76, 98, 120, 128, 130, 146, 152, 161, 162, 171, 173, 218, 238, 262, 263, 268, 279, 282, 303, 375, 446, 550, 560, 563, 578, 588]}, "(ζ, ζ, 0)": {"ζ = 0": [0, 0, 0, 98, 98, 136, 138, 158, 160, 170, 179, 192, 211, 212, 263, 272, 275, 278, 291, 328, 381, 451, 551, 556, 557, 560, 587], "ζ = 1/3*": [80, 87, 104, 114, 117, 134, 139, 149, 164, 167, 171, 174, 216, 234, 261, 266, 273, 282, 282, 298, 374, 447, 550, 557, 570, 581, 585], "ζ = 1/2": [67, 76, 98, 120, 128, 130, 146, 152, 161, 162, 171, 173, 218, 238, 262, 263, 268, 279, 282, 303, 375, 446, 550, 560, 563, 578, 588]}, "(0, 0, ζ)": {"ζ = 0": [0, 0, 0, 98, 98, 138, 138, 139, 160, 171, 179, 179, 211, 211, 263, 272, 272, 278, 278, 339, 381, 455, 551, 556, 556, 560, 560], "ζ = 3/4*": [18, 20, 42, 94, 96, 137, 137, 141, 160, 169, 176, 176, 213, 213, 262, 271, 273, 278, 279, 338, 382, 454, 551, 555, 556, 561, 561], "ζ = 3/2": [28, 28, 61, 92, 92, 135, 139, 139, 160, 167, 174, 174, 214, 214, 260, 272, 272, 278, 278, 338, 383, 454, 552, 555, 555, 561, 561]}}, "density_of_states": {"bin_width_cm-1": 40, "percent_of_modes": [1, 6, 10, 13, 15, 7, 15, 6, 1, 4, 0, 4, 0, 8, 11]}, "mean_frequency_cm-1": 271, "mean_frequency_by_element_cm-1": {"Ge": 155, "P": 402, "S": 247}, "debye_temperature_of_the_mean_frequency_K": 520, "widest_gap_cm-1": 95, "branch_groups": [{"branches": 12, "range_cm-1": [0, 192], "kinetic_energy_percent": {"S": 67, "Ge": 21, "P": 12}}, {"branches": 2, "range_cm-1": [211, 238], "kinetic_energy_percent": {"S": 77, "P": 20}}, {"branches": 5, "range_cm-1": [258, 291], "kinetic_energy_percent": {"S": 87}}, {"branches": 1, "range_cm-1": [298, 339], "kinetic_energy_percent": {"S": 73, "Ge": 14, "P": 13}}, {"branches": 1, "range_cm-1": [374, 383], "kinetic_energy_percent": {"S": 83, "P": 17}}, {"branches": 1, "range_cm-1": [446, 455], "kinetic_energy_percent": {"S": 73, "P": 26}}, {"branches": 5, "range_cm-1": [550, 591], "kinetic_energy_percent": {"P": 64, "S": 35}}], "zero_point_energy_meV_per_atom": 50.4, "vibrational_free_energy_meV_per_atom": {"50 K": 50, "100 K": 48, "200 K": 34, "298 K": 12, "600 K": -95, "1000 K": -294}, "vibrational_entropy_J_per_K_mol_atoms": {"50 K": 2.2, "100 K": 7.5, "200 K": 17.6, "298 K": 25.5, "600 K": 41.3, "1000 K": 53.7}, "isochoric_heat_capacity_J_per_K_mol_atoms": {"50 K": 4.5, "100 K": 11.1, "200 K": 18.1, "298 K": 21.1, "600 K": 23.8, "1000 K": 24.5}, "isochoric_specific_heat_at_298_K_J_per_g_K": 0.58, "mean_on_site_force_constant_N_per_m": {"Ge": 132, "P": 362, "S": 152}, "rms_displacement_along_one_axis_at_298_K_Å": null, "rms_displacement_along_one_axis_at_0_K_Å": null, "rms_displacement_by_axis_at_298_K_Å": null}, "structure": {"cell": {"a": 5.881, "c": 19.144}, "sites": [["Ge", "3a", 0, 0, 0], ["P", "3a", 0, 0, 0.2755], ["P", "3a", 0, 0, 0.39], ["S", "9b", 0.0113, 0.3548, 0.7497], ["S", "9b", 0.0129, 0.6565, 0.5833]], "relaxed_in": "r²SCAN+rVV10", "starting_structure": "a calculated one from the Alexandria database"}, "ground_state": {"method": "r²SCAN+rVV10", "program": "dft", "energy_above_hull_meV_per_atom": 14, "magnetic_order": "none"}, "notes_on_the_results": {"notes": ["No mode is imaginary at the wavevectors that were calculated. Between them the interpolation dips to 9i cm⁻¹ in a few modes, which is probably its own error. Calculated directly at q = (1/8, 0, 1/8), where it gave 4i, the lowest mode is 16 cm⁻¹.", "The zone's boundary is listed only where a wave doubles the cell. The softest mode there has 56% of its kinetic energy on S, 25% on Ge and 19% on P, and moves the atoms mostly perpendicular to c.", "The displacements are unsettled and may be far off, and the sums at 50 to 200 K are less sure than the rest, since they rest on the longest waves, which the interpolation makes too soft.", "The dispersion's lines are in the reciprocal axes of the conventional cell, and run from Γ up to the wave that doubles the primitive cell. A point with * is interpolated, which is least sure for the lowest branches, and can make a real mode imaginary. At ζ = 0 the longitudinal modes have their shift for that direction. Here the interpolation may well make the lowest modes too soft."]}, "run_times": {"this_property": ["r²SCAN+rVV10 single point, 2 runs (9 atoms): 14 s (128 k-points) and 48 s (240 k-points) on 4 vCPUs (AMD EPYC).", "r²SCAN+rVV10 single point, 108 runs: from 5 s (9 atoms, 128 k-points) to 92 s (72 atoms, 30 k-points) on 16 vCPUs (AMD EPYC), summing to 42 min.", "r²SCAN DFPT permittivity and Born charges with their ground state (9 atoms, 128 k-points, further k-points of its own for the field's response): 14 s on 16 vCPUs (AMD EPYC).", "phonopy, phonon spectrum and thermal properties from given force constants (9 atoms): 4 s on 4 vCPUs (AMD EPYC).", "phonopy, phonon density of states from given force constants (9 atoms): 3 s on 4 vCPUs (AMD EPYC).", "phonopy, phonon dispersion from given force constants (9 atoms): 2 s on 4 vCPUs (AMD EPYC).", "Together these used 11 vCPU-hours."]}}